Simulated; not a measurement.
{"formula": "HfCoIn", "space_group": "P-62m", "property": "relaxed structure and formation energy", "method": {"name": "r²SCAN", "program": "dft", "known_error": "On magnetic metals in our tests, it missed measured formation enthalpies by 0.08 eV per atom and volumes by 2% on average. Its competing phases and elements may have used any of our builds. Put on one zero, their energies agreed within 0.13 meV per atom in nine of ten, but about one magnetic run in fifty ended in another state."}, "notes": ["A learned potential took the relaxation's first steps, and DFT finished it. No distortion of lower symmetry was looked for, except any that an order of spins or orbitals brings, so the crystal may be unstable against one.", "The values with spin–orbit coupling rest on a further run, with no atom moved and the spins started along c. All the others leave it out.", "The hull is built from a list of measured and predicted phases of these elements, in the same method. Most of those were relaxed by a learned potential and then loosely by DFT, which in a few left the potential's cell as it was.", "In our tests the cohesive energies of 22 transition metals missed by 0.4 eV per atom on average, and a compound carries its elements' errors in proportion.", "The states at the Fermi level are averaged over about 0.1 eV.", "A label such as Co1 counts that element's sites, in the structure's order.", "The formation energy is relative to hcp Hf, ferromagnetic fcc Co (lower in r²SCAN than its usual form) and tetragonal In.", "r²SCAN puts the magnetic metals Cr, Fe and Co too low in energy beside many of their compounds, so one that has been made can seem unstable, most of all where that element is among its competing phases. In our tests, the formation energies of CoSb, Co₂P, Zr₂Co, HfCo₂, FeGe, FeSi and Cr₃Si lay about 0.1 to 0.2 eV per atom above measured ones, but those of Pt's alloys with Cr or Fe (CrPt₃, FePt, FePt₃ and Fe₃Pt) lay about as far below.", "r²SCAN can give a metal moments that are too large, or that the real one lacks, and can choose the wrong order."], "caution": "Some of these results are doubtful; see the notes after them.", "structure": {"cell": {"a": 7.35, "c": 3.324}, "sites": [["Hf", "3f", 0.3975, 0, 0], ["Co", "1a", 0, 0, 0], ["Co", "2d", "1/3", "2/3", 0.5], ["In", "3g", 0.7311, 0, 0.5]], "relaxed_in": "r²SCAN", "before_relaxation": {"source": "a calculated one from the Alexandria database", "space_group": "P-62m", "cell": {"a": 7.384, "c": 3.312}, "sites": [["Hf", "3f", 0.3971, 0, 0], ["Co", "1a", 0, 0, 0], ["Co", "2d", "1/3", "2/3", 0.5], ["In", "3g", 0.7293, 0, 0.5]]}}, "values": {"formation_energy_eV_per_atom": -0.252, "energy_above_hull_meV_per_atom": 81, "cohesive_energy_eV_per_atom": 4.75, "band_gap_eV": 0.0, "states_at_fermi_level_per_eV_per_atom": 0.69, "unenhanced_sommerfeld_coefficient_mJ_per_K2_per_mol_of_atoms": 1.64, "density_g_per_cm3": 11.28, "volume_Å3_per_atom": 17.28, "magnetic_order": "ferrimagnetic", "kind_of_order_is_decided_in_this_method": false, "net_moment_μB_per_formula_unit": 0.33, "formation_energy_with_spin_orbit_eV_per_atom": -0.257, "band_gap_with_spin_orbit_eV": 0.0, "states_at_fermi_level_with_spin_orbit_per_eV_per_atom": 0.69, "dimensions_of_bonding": 3, "is_polar": false, "nearest_neighbours_Å": {"Co–In": 2.58, "Hf–Co": 2.8}, "neighbours": {"Hf": "5 Co (4 at 2.80 and 1 at 2.92 Å), 6 In (2 at 2.96 and 4 at 3.07 Å) and 2 Hf at 3.32 Å", "Co1": "6 In at 2.58 Å and 3 Hf at 2.92 Å", "Co2": "3 In at 2.72 Å, 6 Hf at 2.80 Å and 2 Co at 3.32 Å", "In": "4 Co (2 at 2.58 and 2 at 2.72 Å), 6 Hf (2 at 2.96 and 4 at 3.07 Å) and 4 In (2 at 3.32 and 2 at 3.42 Å)"}, "lowest_mixture_of_other_formulas": [{"formula": "Hf4Co2In5", "space_group": "P2/m", "share_of_atoms": 0.524, "formation_energy_eV_per_atom": -0.341, "structure_is_by_analogy": true}, {"formula": "Co2HfIn", "space_group": "Fm-3m", "share_of_atoms": 0.381, "formation_energy_eV_per_atom": -0.302, "structure_is_from": "the Materials Project"}, {"formula": "HfCo", "space_group": "Pm-3m", "share_of_atoms": 0.095, "formation_energy_eV_per_atom": -0.412, "structure_is_from": "the Materials Project"}], "energy_above_that_mixture_meV_per_atom": 81}, "notes_on_the_results": {"notes": ["Another structure of this formula, one from Alexandria in space group Cmcm, lies 10 meV per atom below the crystal. That structure has a formation energy of −0.262 eV per atom and 18.3 Å³ per atom, and is listed with 6 atoms in its primitive cell. On its own mesh of k-points, that structure's gap is zero in r²SCAN.", "The relaxed crystal is itself among the listed phases, one built by analogy with a form of HfCoGa.", "The magnetic order is undecided, since most of the net moment is that of Co spins, alone or in chains or layers, on which the other spins' couplings largely cancel, and no order was obtained that differs only in that these alternate."]}, "run_times": {"relaxation_and_ground_state": ["The learned potential PET-OMat, first guess at the structure, which DFT may not use (9 atoms): 7 s on 4 vCPUs (AMD EPYC).", "r²SCAN single point, 8 runs (9 atoms): from 20 s (324 k-points, light settings) to 94 s (735 k-points, spin-polarised) on 4 vCPUs (Intel Xeon), summing to 5.2 min.", "r²SCAN single point, 7 runs (spin-polarised): from 20 s (18 atoms, 162 k-points, light settings) to 55 s (18 atoms, 216 k-points, light settings) on 16 vCPUs (Intel Xeon), summing to 3.7 min.", "r²SCAN relaxation, 3 runs (spin-polarised): from 16 s (9 atoms, 275 k-points, 5 steps) to 47 s (18 atoms, 150 k-points, 6 steps) on 16 vCPUs (Intel Xeon), summing to 81 s.", "r²SCAN single point with band energies (9 atoms, 735 k-points, bands at 181 k-points, spin-polarised): 41 s on 16 vCPUs (Intel Xeon).", "r²SCAN single point with density of states (9 atoms, 144 k-points, 1,152-point k-mesh for the density of states, spin-polarised): 50 s on 16 vCPUs (Intel Xeon).", "r²SCAN+SOC single point with density of states (9 atoms, 144 k-points, 1,152-point k-mesh for the density of states): 64 s on 16 vCPUs (Intel Xeon).", "Together these used 2.4 vCPU-hours."]}}